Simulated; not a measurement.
{"molecule": "TaO(NH2)2", "what": "How diamidooxotantalum ionises, takes up an electron and breaks into ions, in the gas", "formula": "H4N2OTa", "ligands": {"NH2": "amido"}, "about": "Each species is calculated as one molecule in vacuum, in its lowest form found. Molecules are chosen to fill series, and some have never been made.", "series": ["The ions of MO(NH2)2, in the gas", "The ions of Ta(O)X2, in the gas", "The ions of TaO(NH2)ₙ, in the gas", "Ions by the loss of O from MO(NH2)2, in the gas", "Ions by the loss of O from Ta(O)X2, in the gas", "Ions by the loss of O from TaO(NH2)ₙ, in the gas", "Ions by the loss of NH2 from MO(NH2)2, in the gas", "Ions by the loss of X from Ta(O)X2, in the gas", "Ions by the loss of NH2 from TaO(NH2)ₙ, in the gas"], "method": {"program": "PySCF 2.15.1, with density fitting. Our own code converges most of its orbitals, by direct minimisation, moves the atoms, and does some of its sums in a faster order.", "structures": "Relaxed in ωB97X-D3(BJ) and def2-TZVP (def2-SVP on C and H past 12 atoms), with core potentials beyond Kr, and with diffuse s and p functions for an anion. Differences of its forces gave the harmonic vibrations. Hirshfeld's charges and spins rest on spherical, spin-restricted Hartree–Fock atoms in their ground configurations, with fractional fillings.", "search": "A neutral's shapes, conformers and spins were searched with the learned potential OrbMol-v2, and then with DFT. Each ion was relaxed in its likely spins, first in def2-SVP, from the neutral's structure, from forms that the potential proposed and, with up to 8 atoms, from stretched and bent ones. It's the lowest form that any start reached, even if its bonds changed. Other isomers weren't searched for, and may lie lower.", "energies": "Differences of single points on those structures, with all electrons and scalar relativity (X2C), in x2c-TZVPPall with diffuse s, p and d functions (on H, x2c-TZVPall with a diffuse s). Each electronic state is the lowest found in ωB97X-D3(BJ), and the other methods start from it. Open shells are unrestricted, and so is a singlet where that was found to lower it. The main method is ωB97M-V, whose VV10 term is added after convergence, and B2GP-PLYP is a double hybrid. Each species has the spin that is lowest in ωB97M-V, unless all three other functionals put another lower. PBE0, and r²SCAN more so, tend to spread a hole or an extra electron too widely, which makes such ions too stable. An anion counts only if it holds its electron, in ωB97M-V and at its own structure, since the energy of one that doesn't depends on the basis.", "CCSD(T)": "On BHandHLYP's determinant of the same state, in x2c-QZVPPall with diffuse s to f functions (on H, x2c-TZVPPall with diffuse s and p). The empty orbitals are cut to the natural ones with fillings over about 10⁻⁴, and MP2 adds the rest. The valence is correlated, with the outer core of groups 1 to 12 and the filled d shell of groups 13 and 14. It isn't extrapolated to a complete basis.", "shared_terms": "Every method's value includes the same spin–orbit shift, from two-component X2C with Boettger's screening, in a split-valence basis, with 30% exact and 70% non-collinear Slater exchange, whose spin part is scaled where a transition metal's spin would otherwise change. In tests that scaling itself lowered a state by up to 0.14 eV (2% of an ionisation energy), and which states had it isn't recorded. The shift can also miss much of a degenerate level's lowering, which matters most in small radicals of heavy metals. Adiabatic values and thresholds are for 0 K, with the same unscaled zero-point energies. Vertical ones have none. An affinity is positive where the anion lies below the neutral.", "neutrals_whose_search_was_refined_in_PBE0-D3(BJ)_in_dft": ["TaO(NH2)2", "NH2"]}, "checks_against_measurements": ["On 24 measured vertical ionisation energies of transition metals' compounds (d⁰ and d¹⁰ halides and oxides, metallocenes and two carbonyls), ωB97M-V is off by a mean of 0.22 eV (2.3%), which passes the limit of 5% that was set beforehand, as do its trends. It had no case like this one, so this counts as unchecked.", "On 23 measured adiabatic ionisation energies of transition metals' compounds (small oxides, carbonyls, Cp compounds and three monofluorides), ωB97M-V is off by a mean of 0.22 eV (2.9%), which passes the limit of 5% that was set beforehand, as do its trends. It had no case like this one, so this counts as unchecked.", "On 36 measured adiabatic electron affinities of transition metals' compounds (mostly oxides and carbonyls, with only two halides), ωB97M-V is off by a mean of 0.20 eV (9.8%), which passes the limit of 12% that was set beforehand, as do its trends. It had no case like this one, so this counts as unchecked.", "On 14 measured vertical detachment energies (two thirds of them of metal halides' closed-shell anions), ωB97M-V is off by a mean of 0.13 eV (2.7%), but that is too few to judge. It gave no value for 1 more. Its mean signed error is -2.0%, and its largest is 0.22 eV. Its differences between related molecules are 17% off, and 5 of the 5 that are clearly not zero have the right sign. The other methods' mean errors are PBE0-D3(BJ) 11.1% on 14, r²SCAN-D4 15.0% on 14, B2GP-PLYP-D3(BJ) 5.4% on 14, CCSD(T) 1.2% on 14.", "On 16 measured thresholds of dissociative ionisation (of halomethanes, three hydrides and three carbonyls), ωB97M-V is off by a mean of 0.25 eV (2.1%), which passes the limit of 3% that was set beforehand, as do its trends. It had no case like this one, so this counts as unchecked.", "Vertical affinities and the other thresholds have no check of their own."], "check_of_the_search": "120 of these molecules, of up to 25 atoms, were drawn at random and calculated again from other starts, with twice the search. Of 63 main-group ones, 59 kept their ionisation energies and adiabatic affinity within 0.05 eV (about 0.5% of an ionisation energy), and in 1 a value changed by over 0.2 eV or only one search found the ion. Of 57 with a transition metal, 54 kept their ionisation energies and adiabatic affinity within 0.05 eV (about 0.5% of an ionisation energy), and in none a value changed by over 0.2 eV or only one search found the ion.", "check_in_a_second_code": "Psi4 1.11 repeated ωB97M-V's single points for 56 small molecules drawn at random, from its own first guess and with no search for the electronic state. Of 99 adiabatic ionisation energies and affinities, 88 agree within 0.02 eV (about 0.2% of an ionisation energy, or 1% of an affinity), and 9 differ by over 0.1 eV. In 8 of those Psi4's total energies are the higher, as they would be if it stopped in a higher state. The median difference is 0.3 meV. ", "doubts": ["Some of these results are doubtful; see the notes after them."], "ionisation": {"vertical_ionisation_energy": {"eV": {"ωB97M-V": 7.58, "PBE0-D3(BJ)": 7.6, "r²SCAN-D4": 7.62, "B2GP-PLYP-D3(BJ)": 7.48, "CCSD(T)": 7.55}, "agreement": "They agree on its sign, and span 0.14 eV (2% of ωB97M-V's).", "of_which_eV": {"spin–orbit": 0.0}}, "adiabatic_ionisation_energy": {"eV": {"ωB97M-V": 7.13, "PBE0-D3(BJ)": 7.07, "r²SCAN-D4": 7.07, "B2GP-PLYP-D3(BJ)": 7.0, "CCSD(T)": 7.09}, "agreement": "They agree on its sign, and span 0.13 eV (2% of ωB97M-V's).", "of_which_eV": {"zero-point": 0.06, "spin–orbit": -0.05}}, "the_ion's_relaxation_from_the_neutral's_structure_in_ωB97M-V_eV": -0.46, "the_orbital_that_is_emptied_in_ωB97M-V": {"percent_on": {"Ta 5d": 63, "Ta 6s": 33}, "rms_radius_Å": 1.5, "without_that_electron_it_is_a": "singlet"}}, "attachment": {"vertical_electron_affinity": {"eV": {"ωB97M-V": 0.7, "PBE0-D3(BJ)": 0.62, "r²SCAN-D4": 0.54, "B2GP-PLYP-D3(BJ)": 0.74, "CCSD(T)": 0.82}, "agreement": "They agree on its sign, and span 0.28 eV (40% of ωB97M-V's).", "of_which_eV": {"spin–orbit": 0.01}}, "adiabatic_electron_affinity": {"eV": {"ωB97M-V": 0.77, "PBE0-D3(BJ)": 0.66, "r²SCAN-D4": 0.59, "B2GP-PLYP-D3(BJ)": 0.82, "CCSD(T)": 0.92}, "agreement": "They agree on its sign, and span 0.33 eV (43% of ωB97M-V's).", "of_which_eV": {"zero-point": 0.05, "spin–orbit": 0.0}}, "anion's_vertical_detachment_energy": {"eV": {"ωB97M-V": 0.82, "PBE0-D3(BJ)": 0.72, "r²SCAN-D4": 0.63, "B2GP-PLYP-D3(BJ)": 0.83, "CCSD(T)": 0.91}, "agreement": "They agree on its sign, and span 0.28 eV (34% of ωB97M-V's).", "of_which_eV": {"spin–orbit": 0.01}}, "the_ion's_relaxation_from_the_neutral's_structure_in_ωB97M-V_eV": -0.03, "the_extra_electron's_orbital_in_the_relaxed_anion_in_ωB97M-V": {"percent_on": {"Ta 5d": 49, "Ta 6s": 42, "beyond the free atoms' filled and partly filled shells": 6}, "rms_radius_Å": 2.1, "without_that_electron_it_is_a": "doublet"}}, "breaking": {"a_threshold_is": "The least energy that an electron has to bring, for two parts at rest in their lowest forms. An ion can appear later than that, since no barrier or rate of breaking is calculated, and attachment happens only at the molecule's resonances, which aren't calculated either. A negative threshold means that the step gives out energy. To break a bond into neutrals or an ion pair, an electron usually has to excite the molecule first, which can take several eV more than the energy given. Only the breaks that are listed were calculated, and another, such as one within a ligand or the loss of H2 or HX, may need less.", "breaks": [{"parts": [{"species": "Ta(NH2)2", "name": "diamidotantalum", "spins": {"Ta(NH2)2": "doublet", "Ta(NH2)2⁺": "triplet", "Ta(NH2)2⁻": "triplet"}, "in_ωB97M-V_eV": {"adiabatic ionisation energy": 6.5, "adiabatic electron affinity": 0.22}}, {"species": "O", "name": "oxygen atom", "spins": {"O": "triplet", "O⁺": "quartet", "O⁻": "doublet"}, "in_ωB97M-V_eV": {"adiabatic ionisation energy": 13.79, "adiabatic electron affinity": 1.47}}], "thresholds": [{"bond dissociation energy at 0 K": "TaO(NH2)2 → Ta(NH2)2 + O", "eV": {"ωB97M-V": 8.09, "PBE0-D3(BJ)": 8.2, "r²SCAN-D4": 8.5, "B2GP-PLYP-D3(BJ)": 8.37, "CCSD(T)": 8.26}, "agreement": "They agree on its sign, and span 0.41 eV (5% of ωB97M-V's).", "of_which_eV": {"zero-point": -0.12, "spin–orbit": -0.13}}, {"dissociative ionisation": "e⁻ + TaO(NH2)2 → Ta(NH2)2⁺ + O + 2 e⁻", "eV": {"ωB97M-V": 14.59, "PBE0-D3(BJ)": 14.43, "r²SCAN-D4": 14.71, "B2GP-PLYP-D3(BJ)": 14.76, "CCSD(T)": 14.77}, "agreement": "They agree on its sign, and span 0.34 eV (2% of ωB97M-V's).", "of_which_eV": {"zero-point": -0.09, "spin–orbit": -0.05}, "dissociation_energy_of_TaO(NH2)2⁺_into_these_in_ωB97M-V_eV": 7.46}, {"dissociative ionisation": "e⁻ + TaO(NH2)2 → Ta(NH2)2 + O⁺ + 2 e⁻", "eV": {"ωB97M-V": 21.88, "PBE0-D3(BJ)": 22.02, "r²SCAN-D4": 22.19, "B2GP-PLYP-D3(BJ)": 22.02, "CCSD(T)": 21.76}, "agreement": "They agree on its sign, and span 0.43 eV (2% of ωB97M-V's).", "of_which_eV": {"zero-point": -0.12, "spin–orbit": -0.13}, "dissociation_energy_of_TaO(NH2)2⁺_into_these_in_ωB97M-V_eV": 14.75}, {"dissociative attachment": "e⁻ + TaO(NH2)2 → Ta(NH2)2⁻ + O", "eV": {"ωB97M-V": 7.87, "PBE0-D3(BJ)": 7.93, "r²SCAN-D4": 8.34, "B2GP-PLYP-D3(BJ)": 8.21, "CCSD(T)": 7.93}, "agreement": "They agree on its sign, and span 0.47 eV (6% of ωB97M-V's).", "of_which_eV": {"zero-point": -0.2, "spin–orbit": 0.0}, "dissociation_energy_of_TaO(NH2)2⁻_into_these_in_ωB97M-V_eV": 8.64}, {"dissociative attachment": "e⁻ + TaO(NH2)2 → Ta(NH2)2 + O⁻", "eV": {"ωB97M-V": 6.62, "PBE0-D3(BJ)": 6.83, "r²SCAN-D4": 7.01, "B2GP-PLYP-D3(BJ)": 6.99, "CCSD(T)": 6.86}, "agreement": "They agree on its sign, and span 0.39 eV (6% of ωB97M-V's).", "of_which_eV": {"zero-point": -0.12, "spin–orbit": -0.13}, "dissociation_energy_of_TaO(NH2)2⁻_into_these_in_ωB97M-V_eV": 7.39}, {"ion pair": "e⁻ + TaO(NH2)2 → Ta(NH2)2⁺ + O⁻ + e⁻", "eV": {"ωB97M-V": 13.12, "PBE0-D3(BJ)": 13.06, "r²SCAN-D4": 13.22, "B2GP-PLYP-D3(BJ)": 13.38, "CCSD(T)": 13.38}, "agreement": "They agree on its sign, and span 0.32 eV (2% of ωB97M-V's).", "of_which_eV": {"zero-point": -0.09, "spin–orbit": -0.05}}]}, {"parts": [{"species": "TaO(NH2)", "name": "amidooxotantalum", "spins": {"TaO(NH2)": "singlet", "TaO(NH2)⁺": "doublet", "TaO(NH2)⁻": "doublet"}, "in_ωB97M-V_eV": {"adiabatic ionisation energy": 7.28, "adiabatic electron affinity": 1.0}}, {"species": "NH2", "name": "amino radical", "spins": {"NH2": "doublet", "NH2⁺": "triplet", "NH2⁻": "singlet"}, "in_ωB97M-V_eV": {"adiabatic ionisation energy": 11.11, "adiabatic electron affinity": 0.67}}], "thresholds": [{"bond dissociation energy at 0 K": "TaO(NH2)2 → TaO(NH2) + NH2", "eV": {"ωB97M-V": 4.61, "PBE0-D3(BJ)": 4.61, "r²SCAN-D4": 4.64, "B2GP-PLYP-D3(BJ)": 4.68, "CCSD(T)": 4.5}, "agreement": "They agree on its sign, and span 0.18 eV (4% of ωB97M-V's).", "of_which_eV": {"zero-point": -0.17, "spin–orbit": -0.09}}, {"dissociative ionisation": "e⁻ + TaO(NH2)2 → TaO(NH2)⁺ + NH2 + 2 e⁻", "eV": {"ωB97M-V": 11.89, "PBE0-D3(BJ)": 11.73, "r²SCAN-D4": 11.7, "B2GP-PLYP-D3(BJ)": 11.73, "CCSD(T)": 11.78}, "agreement": "They agree on its sign, and span 0.19 eV (2% of ωB97M-V's).", "of_which_eV": {"zero-point": -0.14, "spin–orbit": 0.0}, "dissociation_energy_of_TaO(NH2)2⁺_into_these_in_ωB97M-V_eV": 4.77}, {"dissociative ionisation": "e⁻ + TaO(NH2)2 → TaO(NH2) + NH2⁺ + 2 e⁻", "eV": {"ωB97M-V": 15.72, "PBE0-D3(BJ)": 15.71, "r²SCAN-D4": 15.72, "B2GP-PLYP-D3(BJ)": 15.76, "CCSD(T)": 15.63}, "agreement": "They agree on its sign, and span 0.13 eV (1% of ωB97M-V's).", "of_which_eV": {"zero-point": -0.23, "spin–orbit": -0.09}, "dissociation_energy_of_TaO(NH2)2⁺_into_these_in_ωB97M-V_eV": 8.59}, {"dissociative attachment": "e⁻ + TaO(NH2)2 → TaO(NH2)⁻ + NH2", "eV": {"ωB97M-V": 3.61, "PBE0-D3(BJ)": 3.66, "r²SCAN-D4": 3.69, "B2GP-PLYP-D3(BJ)": 3.67, "CCSD(T)": 3.49}, "agreement": "They agree on its sign, and span 0.20 eV (6% of ωB97M-V's).", "of_which_eV": {"zero-point": -0.23, "spin–orbit": -0.15}, "dissociation_energy_of_TaO(NH2)2⁻_into_these_in_ωB97M-V_eV": 4.38}, {"dissociative attachment": "e⁻ + TaO(NH2)2 → TaO(NH2) + NH2⁻", "eV": {"ωB97M-V": 3.94, "PBE0-D3(BJ)": 4.07, "r²SCAN-D4": 4.11, "B2GP-PLYP-D3(BJ)": 4.04, "CCSD(T)": 3.78}, "agreement": "They agree on its sign, and span 0.33 eV (8% of ωB97M-V's).", "of_which_eV": {"zero-point": -0.18, "spin–orbit": -0.09}, "dissociation_energy_of_TaO(NH2)2⁻_into_these_in_ωB97M-V_eV": 4.71}, {"ion pair": "e⁻ + TaO(NH2)2 → TaO(NH2)⁺ + NH2⁻ + e⁻", "eV": {"ωB97M-V": 11.22, "PBE0-D3(BJ)": 11.19, "r²SCAN-D4": 11.17, "B2GP-PLYP-D3(BJ)": 11.08, "CCSD(T)": 11.06}, "agreement": "They agree on its sign, and span 0.16 eV (1% of ωB97M-V's).", "of_which_eV": {"zero-point": -0.15, "spin–orbit": 0.0}}]}], "notes": ["In ωB97M-V the lowest dissociative ionisation here is e⁻ + TaO(NH2)2 → TaO(NH2)⁺ + NH2 + 2 e⁻, at 11.89 eV. It's the lowest in the other methods too.", "In ωB97M-V the lowest dissociative attachment here is e⁻ + TaO(NH2)2 → TaO(NH2)⁻ + NH2, at 3.61 eV. It's the lowest in the other methods too."]}, "structures": [{"species": "TaO(NH2)2", "spin": "doublet", "⟨S²⟩_in_ωB97M-V": 0.75, "in_ωB97X-D3(BJ)": {"parts": [{"part": "Ta", "count": 1, "Hirshfeld_charge_e": 0.66, "Hirshfeld_spin": 0.98}, {"part": "O", "count": 1, "distances_Å": {"Ta–O": 1.72}, "Hirshfeld_charge_e": -0.43, "Hirshfeld_spin": 0.0}, {"part": "NH2", "count": 2, "distances_Å": {"Ta–N": 1.995}, "Hirshfeld_charge_e": -0.11, "Hirshfeld_spin": 0.01}], "angles_degrees": {"N–Ta–N": [130], "N–Ta–O": [115]}, "zero_point_energy_eV": 1.449, "harmonic_wavenumbers_cm⁻¹": "47 151 226 392 403 514 557 558 562 671 673 1010 1566 1569 3576 3578 3662 3662", "atoms_Å": "Ta 0.000 0.000 0.000; O -1.446 0.922 0.126; N 0.565 -0.918 1.678; H 0.055 -0.856 2.550; H 1.376 -1.506 1.815; N 0.839 -0.009 -1.810; H 0.457 0.483 -2.606; H 1.684 -0.486 -2.094"}}, {"species": "TaO(NH2)2⁺", "spin": "singlet", "spins_relaxed": ["singlet", "triplet"], "starts_relaxed": {"by the learned potential": 30, "by DFT": 8}, "in_ωB97X-D3(BJ)": {"parts": [{"part": "Ta", "count": 1, "Hirshfeld_charge_e": 1.17}, {"part": "O", "count": 1, "distances_Å": {"Ta–O": 1.684}, "Hirshfeld_charge_e": -0.3}, {"part": "NH2", "count": 2, "distances_Å": {"Ta–N": 1.933}, "Hirshfeld_charge_e": 0.06}], "angles_degrees": {"N–Ta–N": [112], "N–Ta–O": [106]}, "zero_point_energy_eV": 1.504, "harmonic_wavenumbers_cm⁻¹": "174 210 256 409 511 613 647 694 726 744 759 1083 1567 1572 3532 3538 3617 3617", "atoms_Å": "Ta 0.000 0.000 0.000; O -0.907 1.386 0.305; N 0.954 -0.393 1.634; H 0.797 0.111 2.502; H 1.791 -0.961 1.721; N 1.198 0.444 -1.450; H 1.148 1.322 -1.959; H 2.060 -0.036 -1.689"}}, {"species": "TaO(NH2)2⁻", "spin": "singlet", "spins_relaxed": ["singlet", "triplet"], "starts_relaxed": {"by the learned potential": 52, "by DFT": 10}, "in_ωB97X-D3(BJ)": {"parts": [{"part": "Ta", "count": 1, "Hirshfeld_charge_e": 0.06}, {"part": "O", "count": 1, "distances_Å": {"Ta–O": 1.739}, "Hirshfeld_charge_e": -0.51}, {"part": "NH2", "count": 2, "distances_Å": {"Ta–N": 2.029}, "Hirshfeld_charge_e": -0.27}], "angles_degrees": {"N–Ta–N": [137], "N–Ta–O": [111]}, "zero_point_energy_eV": 1.396, "harmonic_wavenumbers_cm⁻¹": "107 134 217 304 316 342 358 488 496 602 610 957 1545 1546 3576 3576 3674 3675", "atoms_Å": "Ta 0.000 0.000 0.000; O -1.449 0.951 0.142; N 0.487 -0.872 1.766; H -0.067 -0.739 2.601; H 1.269 -1.474 1.972; N 0.741 0.061 -1.888; H 0.285 0.577 -2.628; H 1.571 -0.383 -2.249"}}], "notes_on_the_results": {"doubts": ["The singlet of Ta(NH2)2⁺ lies too close to its triplet to be sure of its spin.", "In the reference determinant of B2GP-PLYP-D3(BJ), Ta(NH2)2⁻ is a mixture of spins (⟨S²⟩ is 2.30, against 2.00 for a pure triplet), which makes B2GP-PLYP-D3(BJ) less sure.", "In ωB97M-V, TaO(NH2) is a mixture of spins (⟨S²⟩ is 0.21, against 0.00 for a pure singlet), and no energy is corrected for that."]}, "run_times": ["ωB97X-D3(BJ) relaxations of a neutral species, with its vibrations, and its single points in four functionals and with spin–orbit coupling, and its ions at that structure, its Hartree–Fock orbitals and its dipole in small fields, in PySCF, 5 runs (1 to 8 atoms): 36 to 1,193 s each on 4 vCPUs (AMD EPYC).", "CCSD(T) in a quadruple-zeta basis, in PySCF, 6 runs (8 atoms): 105 to 502 s each on 16 vCPUs (AMD EPYC, Intel Xeon).", "search over the ions' shapes, conformers and spins, with the learned potential OrbMol-v2, 4 runs (3 to 8 atoms): 16 to 48 s each on 4 vCPUs (AMD EPYC, Intel Xeon).", "ωB97X-D3(BJ) relaxations of a cation, with its vibrations, and its single points in four functionals and with spin–orbit coupling, in PySCF, 5 runs (1 to 8 atoms): 7 to 774 s each on 4 vCPUs (AMD EPYC).", "ωB97X-D3(BJ) relaxations of an anion, with its vibrations, and its single points in four functionals and with spin–orbit coupling, in PySCF, 5 runs (1 to 8 atoms): 10 to 993 s each on 4 vCPUs (AMD EPYC).", "search over shapes, conformers and spins, with the learned potential OrbMol-v2, 2 runs (5 to 7 atoms): 15 to 28 s each on 4 vCPUs (AMD EPYC, Intel Xeon).", "CCSD(T) in a quadruple-zeta basis, in PySCF, 9 runs (5 to 7 atoms): 198 to 992 s each on 8 vCPUs (AMD EPYC).", "CCSD(T) in a quadruple-zeta basis, in PySCF, 6 runs (1 to 3 atoms): 5 to 10 s each on 4 vCPUs (AMD EPYC)."]}